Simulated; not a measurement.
{"formula": "KTlCuBr4", "space_group": "P-1", "property": "altermagnetism and spin splitting", "method": {"name": "r²SCAN+U+rVV10 (U = 3 eV on Cu)", "program": "dft", "known_error": "Its classing of a given order agreed with a second analysis for all 137 antiferromagnets in our tests, so it is as sure as the calculated order and structure."}, "notes": ["These values belong to the calculated collinear order, which may well not be the real one, and another order would have others.", "In the calculated order, spins are opposed in all of the Cu–Cu pairs at 5.84 Å and in none at 5.98 Å. The real crystal's pattern can be another.", "The values leave out spin–orbit coupling.", "The remaining notes are on the crystal's structure and ground state.", "In our tests on five chlorides and bromides, the gap in r²SCAN with a U was up to 1.5 eV too narrow.", "r²SCAN+U+rVV10 can choose the wrong magnetic order, or give one to a crystal that really has none.", "Where Cu is beyond divalent, the gap and the moments can be false: r²SCAN with a U gave both to LaCuO₃, whose films are paramagnetic metals (Wang et al., arXiv:2504.07369, 2025).", "With a U, an order of the d orbitals can distort a crystal far more than it really does."], "caution": "The crystal's structure or ground state is in some doubt; see the notes after the results.", "structure": {"cell": {"a": 6.851, "b": 7.243, "c": 9.091, "alpha": 108.1, "beta": 91.92, "gamma": 90.09}, "sites": [["K", "2i", 0.236, 0.2252, 0.0434], ["Tl", "2i", 0.265, 0.3019, 0.5844], ["Cu", "2i", 0.2514, 0.7969, 0.214], ["Br", "2i", 0.0036, 0.978, 0.7107], ["Br", "2i", 0.214, 0.577, 0.3617], ["Br", "2i", 0.2633, 0.6193, 0.9409], ["Br", "2i", 0.4944, 0.9715, 0.7388]], "relaxed_in": "r²SCAN+U+rVV10 (U = 3 eV on Cu)", "starting_structure": "a calculated one from the Alexandria database"}, "values": {"is_altermagnet": false, "largest_spin_moment_within_a_sphere_μB": 0.43}, "ground_state": {"method": "r²SCAN+U+rVV10", "program": "dft", "energy_above_hull_meV_per_atom": 35, "magnetic_order": "antiferromagnetic"}, "notes_on_the_results": {"notes": ["It isn't an altermagnet, since a translation takes one spin's atoms to the other's, which makes the two spins' bands the same at every k-point. None of the orders that were searched is one.", "The remaining notes are on the crystal's structure and ground state.", "The crystal's relaxation began in space group P2_1/m with 14 atoms in the primitive cell, and didn't keep that symmetry.", "The ground state's band edges weren't searched for again with spin–orbit coupling, so its gap with that may be too wide."]}}